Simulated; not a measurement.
{"fragment": "Ti(cyclo[CCHCHCHCHCH])(C6H6)", "formula": "TiC12H11", "abbreviations": {"C6H6": "benzene, C6H6"}, "face": "C54-TiSi₂(131)", "about": "Part of a network of reactions for the thermal atomic layer deposition of TiSi2 on itself. The slab was cut from the crystal at rev-vdW-DF2's lattice (a = 4.805, b = 8.267, c = 8.541 Å), and is 7.5 Å thick, with its lowest 50% of atoms held and Si and Ti outermost. In rev-vdW-DF2 its surface energy is 10% above that of the lowest face that was tried, (111), at chemical potentials midway between those of the film's equilibria with its two neighbouring solids. In rev-vdW-DF2's tests of this slab with Cl, CO and an adatom, a finer k-mesh than the energies' moved an energy of adsorption by up to 0.01 eV (0.8%), a wider cell (where the site was the same) by 0.008 eV (0.5%), and more held layers by 0.01 eV (0.7%), where the percentages are of those energies' mean size. By rev-vdW-DF2's static energies this ending would take up more Si even at the film's Si-poor limit, so a lone fragment here binds to a face that would probably be partly covered. The film is taken to be this form of the crystal, though it may grow in another, or be amorphous.", "method": "Plane-wave PAW DFT. rev-vdW-DF2 made the structures and vibrations, from starts that learned potentials proposed, and r²SCAN+rVV10, optB88-vdW and RPBE are single points on those structures. optB88-vdW is close kin to rev-vdW-DF2, so their agreement shows little, and RPBE has no dispersion, so it binds large fragments too weakly. A star marks what is adsorbed. Each fragment is alone in its cell on a clean face, where a film that grows is crowded and rough. Energies are electronic, with no zero-point energy unless they say so. The slab is Ti40Si80, with its lowest 60 atoms held, in a cell of 1.84 nm² by 25 Å, with a dipole correction. Its k-mesh is 2×2 shifted for structures and 3×3 for energies, which are extrapolated from a Gaussian smearing of 0.2 eV. Each energy had a search for lower electronic states. rev-vdW-DF2's also tested for a magnet, and the other methods have spin only where it found one. Free molecules and solids were relaxed in rev-vdW-DF2 too, in cells and meshes of their own, and each method has one cutoff for them and the slab. Atoms count as bonded within 1.22 times the sum of their covalent radii plus 0.1 Å, and hollows of different stacking aren't told apart. Wavenumbers are with the slab held still, so by the reduced mass the stretch of a bond to one of its atoms is too low, by up to about half where that atom is much the lighter.", "search": "The learned potential PET-MAD relaxed 112 starts, which were made by docking it at random sites. It then tried 96 changes to the lowest. Another learned potential relaxed 144 more starts. DFT relaxed 4 of the proposed structures.", "known_errors": ["Against 9 binding energies of H, O and small molecules on Ru, Rh and Ir, derived from measurements, the mean absolute error was 0.33 eV (29% of the mean size) in rev-vdW-DF2, 0.49 (43%) in r²SCAN+rVV10, 0.33 (29%) in optB88-vdW and 0.29 (25%) in RPBE. In rev-vdW-DF2, all of them were too strong. RPBE's error is mostly that of NH₃ and two alkanes, which it binds too weakly or not at all. In rev-vdW-DF2, 7 differences between them of over 0.2 eV (0.61 on average) were 25% off, and 100% had the right sign. So rev-vdW-DF2 missed our pass mark (0.2 eV and 25%, with differences under 50% off and 85% right in sign). Trends between faces are barely tested. No measured case had a halogen, a precursor or a large ligand, or was on Mo or a compound.", "In all 26 whole reactions that were checked against tabulated enthalpies (of metal halides, carbonyls and RuO₄), all four methods put the way from the gaseous precursor to the film too far uphill, by a mean 1.6 to 1.9 eV a molecule (47% to 57% of the mean size). Their spread doesn't show this error, and how it's shared among the steps is unknown.", "A random 75 early fragments were searched again, about three times as hard and from another seed. In rev-vdW-DF2 that found a state over 0.1 eV lower (3% of a mean formation energy) in 6 of them, by at most 0.8 eV. The larger ones among them had had about 50 to 65 starts on PET-MAD, where later ones have 112."], "first_starts_that_became_something_else_on_PET-MAD": {"Ti([CH]1[CH][CH][C]([CH]2[CH][CH][CH][CH][CH]2)[CH][CH]1)*": 2, "Ti(cyclo[CCHCHCHCHCH])* + C6H6*": 1, "Ti(cyclo[CCCHCHCHCH])(C6H6)* + H*": 1}, "formation_energy_eV": {"reaction": "Ti(solid) + 12 CH4(g) → Ti(cyclo[CCHCHCHCHCH])(C6H6)* + 18.5 H2(g)", "rev-vdW-DF2": 9.89, "r²SCAN+rVV10": 11.51, "optB88-vdW": 9.67, "RPBE": 13.42, "range": "3.75 eV, 34% of their mean size (1.84 eV without RPBE)", "signs": "agree"}, "in_rev-vdW-DF2": {"bonded": "Ti to 3 Si and 2 Ti; C to 1 Ti (×3); H to 1 Ti", "bonds_to_the_slab_Å": {"Ti1–Si(s)": [2.61, 2.62, 2.84], "Ti1–Ti(s)": [3.02, 3.1], "C12–Ti(s)": [2.36], "H13–Ti(s)": [2.08], "C14–Ti(s)": [2.25], "C23–Ti(s)": [2.53]}, "own_bonds_Å": {"Ti1–C2": 2.35, "Ti1–C4": 2.4, "C2–C4": 1.4, "Ti1–C6": 2.35, "C4–C6": 1.41, "Ti1–C8": 2.4, "C6–C8": 1.43, "Ti1–C10": 2.45, "C8–C10": 1.39, "Ti1–C12": 2.32, "C2–C12": 1.45, "C10–C12": 1.44, "Ti1–C14": 2.27, "C14–C15": 1.42, "C15–C17": 1.39, "C17–C19": 1.41, "C19–C21": 1.39, "C14–C23": 1.41, "C21–C23": 1.41}, "bader_charge_e": 0.14, "bader_charges_e": {"Ti1": 1.35, "C2": -0.12, "C4": -0.1, "C6": -0.12, "C8": -0.1, "C10": -0.1, "C12": -0.31, "C14": -0.49, "C15": -0.06, "C17": -0.02, "C19": -0.02, "C21": -0.02, "C23": -0.14}, "work_function_eV": {"clean": 4.37, "with_it": 3.81}, "d_band_centre_of_the_bonded_atoms_when_clean_eV": 0.96, "largest_move_of_a_slab_atom_Å": 0.17, "wavenumbers_cm-1": "43 57 60 69 85 119 120 153 157 158 219 242 300 303 333 370 392 397 434 579 588 603 612 619 686 695 755 809 816 839 871 899 909 927 940 954 964 967 973 985 986 1026 1053 1055 1101 1128 1141 1148 1170 1268 1291 1320 1343 1395 1402 1420 1442 1444 1501 1523 1551 2667 2978 2988 3063 3065 3077 3085 3092 3100 3101 3130", "poses_and_their_eV_above_it_on_the_structures_mesh": [["Ti to 3 Si and 2 Ti; C to 1 Ti (×3); H to 1 Ti", 0.0], ["Ti to 3 Si and 2 Ti; C to 1 Ti (×2); H to 1 Ti", 0.04]], "structure_Å": "Ti1 0.00 0.00 1.67; C2 -0.31 1.98 2.91; H3 -1.02 2.78 2.71; C4 -0.63 0.93 3.79; H5 -1.63 0.88 4.22; C6 0.28 -0.13 4.00; H7 0.00 -0.97 4.63; C8 1.60 -0.05 3.45; H9 2.32 -0.86 3.65; C10 1.97 1.04 2.68; H11 2.99 1.12 2.29; C12 0.99 2.01 2.28; H13 1.35 3.00 1.89; C14 -0.24 -2.20 2.19; C15 -1.56 -2.36 2.67; H16 -2.32 -1.60 2.43; C17 -1.95 -3.45 3.43; H18 -2.98 -3.54 3.78; C19 -1.03 -4.49 3.69; H20 -1.35 -5.36 4.26; C21 0.27 -4.39 3.22; H22 1.00 -5.18 3.41; C23 0.66 -3.24 2.49; H24 1.72 -3.16 2.20; Si(s) 1.39 -0.23 -0.54; Si(s) -1.49 -1.00 -0.53; Si(s) -1.50 1.43 0.09; Ti(s) 1.25 2.25 -0.05; Ti(s) 0.47 -2.52 0.07"}, "run_times": ["a search for a fragment's poses with the learned potential PET-MAD (144 atoms): 1,544 s on 16 vCPUs (Intel Xeon).", "relaxations with a learned potential, and not DFT (144 atoms): 56 s on one shared H100.", "rev-vdW-DF2 relaxation of a slab, 5 runs (120 to 144 atoms): 102 to 2,027 s each on 16 vCPUs (AMD EPYC, Intel Xeon).", "rev-vdW-DF2 single point on a slab, with a search for lower electronic states, 4 runs (120 to 144 atoms): 82 to 857 s each on 16 vCPUs (AMD EPYC, Intel Xeon).", "r²SCAN+rVV10 single point on a slab, with a search for lower electronic states, 2 runs (120 to 144 atoms): 247 to 370 s each on 16 vCPUs (AMD EPYC).", "optB88-vdW single point on a slab, with a search for lower electronic states, 2 runs (120 to 144 atoms): 113 to 191 s each on 16 vCPUs (Intel Xeon).", "RPBE single point on a slab, with a search for lower electronic states, 2 runs (120 to 144 atoms): 67 to 102 s each on 16 vCPUs (AMD EPYC).", "rev-vdW-DF2 force constants of an adsorbate by finite differences in the DFT code, 4 runs (144 atoms): 992 to 2,409 s each on 16 vCPUs (AMD EPYC, Intel Xeon)."]}